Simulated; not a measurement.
{"material": "amorphous P₀.₇Ta₀.₃O₂.₅ on GaN", "family": "amorphous insulators on GaN and silicon carbide", "design": {"channel": "GaN", "host": "P", "guest": "Ta", "share": 0.3, "nitrogen": 0}, "what": "one cell of amorphous P₀.₇Ta₀.₃O₂.₅", "formula": "Ta9O75P21", "method": "Quenched from the melt with the learned potential PET-MAD, which also gave the vibrations, and relaxed with its cell in r²SCAN (our DFT code). The gap with vibrations is from one snapshot, so its difference from the gap at rest is noisy. A gap is at Γ. It passes over one filled level for every 20 anions, and up to as many empty ones that are spread over fewer than ten atoms. The optical permittivity is from r²SCAN in VASP.", "check_against_measurements": {"summary": "Barriers for holes were compared with 18 photoemission values from three groups, mostly of simple oxides on GaN. A change of insulator within one group's values was 0.63 eV off, against 1.03 eV for predicting no change, but among the metal oxides alone it was hardly better than predicting no change. Barriers for electrons failed the same check (1.6 eV off, no better than no change), and oxynitrides, the interface's own dipole and the other properties are unchecked.", "properties": {"barrier for holes": {"bar": "missed, with an error in a change of 0.63 eV, where 0.5 was allowed and predicting no change gives 1.03", "least_change_taken_as_resolved": "0.65 eV"}}, "failed": {"barrier for electrons": "an error in a change of 1.63 eV, against a bar of 0.50 and 1.60 for predicting no change"}}, "known_limit": "Against 12 measured cases on GaN and SiC, ten of this method's conduction edges were within about 0.8 eV, as often high as low. MgO's was about 3 eV too low, and that of an oxide of Al and Ti 1.5 eV too high. So a change in the barrier for electrons between insulators was no better than predicting none.", "caveats": ["By our own rule, a cell is partly crystallised if its cations' strongest Bragg peak is over half a perfect crystal's. Glassy ones have 0.15 to 0.4 of it, and some lie between.", "The hybrid's gaps of these glasses can miss those of real films by about 2 eV either way. Silica's is 9.9 eV against a measured 8.9 (Afanas'ev and Stesmans, 2000), and MgO's barriers on GaN are 2.3 eV for holes and 0.1 for electrons, against a measured 1.2 and 2.8 (Supardan and colleagues, 2019)."], "quench_ps": 13.8, "partly_crystallised": false, "density_g_cm3": 3.584, "optical_permittivity_zz": 2.618, "gap_ev": {"r2scan": 3.535, "hse06": 4.698, "dielectric_dependent_pbe0": 6.756, "dielectric_dependent_pbe0_with_vibrations": 6.19}, "cations": {"P": {"anions_around": 4.0, "median_bond_angstrom": 1.546}, "Ta": {"anions_around": 5.889, "median_bond_angstrom": 1.984}}, "largest_force_left_ev_angstrom": 0.049, "structure_from_learned_potential": {"lattice_angstrom": [[11.897, 0.0, 0.0], [0.0, 11.897, 0.0], [0.0, 0.0, 11.897]], "sites_fractional": [["P", 0.0381, 0.9564, 0.1209], ["O", 0.5314, 0.7708, 0.0398], ["O", 0.8465, 0.2795, 0.8481], ["P", 0.3377, 0.1676, 0.0759], ["O", 0.3553, 0.8366, 0.7245], ["O", 0.2745, 0.4605, 0.0085], ["O", 0.8706, 0.1708, 0.6712], ["O", 0.8018, 0.132, 0.2893], ["O", 0.5643, 0.8559, 0.7025], ["O", 0.46, 0.0305, 0.6342], ["O", 0.4254, 0.3301, 0.2918], ["O", 0.6125, 0.2475, 0.6515], ["O", 0.4747, 0.7655, 0.2393], ["O", 0.7319, 0.0264, 0.4939], ["Ta", 0.2322, 0.0293, 0.3016], ["P", 0.8873, 0.5489, 0.1058], ["O", 0.3216, 0.8982, 0.2827], ["O", 0.3207, 0.2187, 0.6159], ["P", 0.5309, 0.3312, 0.3534], ["Ta", 0.341, 0.3367, 0.9261], ["O", 0.4778, 0.8734, 0.4281], ["P", 0.9251, 0.2037, 0.7851], ["P", 0.3937, 0.0808, 0.8667], ["O", 0.7737, 0.8441, 0.3917], ["O", 0.934, 0.7273, 0.2761], ["O", 0.1461, 0.1131, 0.6356], ["O", 0.2394, 0.3238, 0.8053], ["Ta", 0.8129, 0.2885, 0.0173], ["O", 0.6582, 0.0422, 0.7078], ["O", 0.2228, 0.5769, 0.4764], ["O", 0.4751, 0.6728, 0.6327], ["O", 0.0566, 0.8311, 0.1091], ["P", 0.493, 0.6754, 0.9593], ["P", 0.3019, 0.5691, 0.0767], ["O", 0.4247, 0.2027, 0.852], ["O", 0.9826, 0.0122, 0.0204], ["O", 0.4262, 0.2586, 0.0618], ["O", 0.712, 0.2591, 0.1402], ["O", 0.9432, 0.0867, 0.842], ["Ta", 0.7625, 0.4309, 0.4439], ["P", 0.5477, 0.9827, 0.7155], ["O", 0.3418, 0.7115, 0.3786], ["P", 0.5639, 0.8263, 0.1593], ["P", 0.8703, 0.0249, 0.9397], ["Ta", 0.296, 0.0693, 0.6122], ["O", 0.0393, 0.257, 0.7706], ["O", 0.4672, 0.4232, 0.893], ["P", 0.7371, 0.2336, 0.2654], ["O", 0.8267, 0.9155, 0.9092], ["O", 0.8529, 0.459, 0.0258], ["Ta", 0.7316, 0.1562, 0.5943], ["Ta", 0.0576, 0.6753, 0.1741], ["P", 0.5523, 0.3566, 0.5981], ["P", 0.0108, 0.0042, 0.341], ["O", 0.9428, 0.2642, 0.0771], ["O", 0.1875, 0.633, 0.085], ["O", 0.4618, 0.3989, 0.6678], ["O", 0.8454, 0.8733, 0.5932], ["O", 0.7919, 0.3469, 0.306], ["O", 0.609, 0.4341, 0.3578], ["O", 0.6752, 0.7717, 0.1953], ["O", 0.2119, 0.6164, 0.6938], ["O", 0.6568, 0.3762, 0.9644], ["O", 0.1089, 0.9189, 0.3426], ["O", 0.2382, 0.2193, 0.0125], ["O", 0.7623, 0.2638, 0.4933], ["O", 0.0494, 0.5314, 0.5839], ["O", 0.1484, 0.0138, 0.146], ["Ta", 0.7834, 0.704, 0.3008], ["O", 0.1494, 0.6778, 0.3098], ["O", 0.9529, 0.9796, 0.2228], ["O", 0.9932, 0.5239, 0.184], ["O", 0.9368, 0.6576, 0.0525], ["O", 0.942, 0.4448, 0.4161], ["O", 0.4983, 0.0037, 0.8405], ["O", 0.6411, 0.5071, 0.7913], ["O", 0.3714, 0.0586, 0.997], ["O", 0.7894, 0.5828, 0.1837], ["O", 0.5706, 0.5754, 0.9824], ["O", 0.0797, 0.1132, 0.3415], ["O", 0.2971, 0.0494, 0.7899], ["O", 0.1795, 0.7868, 0.4976], ["O", 0.762, 0.595, 0.4086], ["P", 0.4098, 0.8186, 0.343], ["P", 0.2155, 0.6979, 0.4222], ["O", 0.3661, 0.5576, 0.1795], ["O", 0.0441, 0.3226, 0.563], ["O", 0.2849, 0.0532, 0.4489], ["O", 0.4984, 0.7209, 0.8418], ["P", 0.1841, 0.5426, 0.6014], ["O", 0.7953, 0.1153, 0.987], ["P", 0.5964, 0.4618, 0.8953], ["P", 0.8125, 0.9233, 0.487], ["O", 0.5552, 0.9477, 0.1539], ["P", 0.4551, 0.7643, 0.7107], ["O", 0.6131, 0.2281, 0.3186], ["O", 0.3207, 0.1235, 0.1957], ["O", 0.8605, 0.4346, 0.5957], ["O", 0.5085, 0.3, 0.4834], ["P", 0.9752, 0.4307, 0.5386], ["O", 0.2249, 0.4196, 0.6057], ["O", 0.926, 0.9893, 0.4338], ["O", 0.6494, 0.4358, 0.5641], ["Ta", 0.1699, 0.2783, 0.6671], ["O", 0.3674, 0.6474, 0.9831]]}, "structure_after_r2scan": {"lattice_angstrom": [[11.603, 0.292, -0.342], [0.292, 11.601, 0.084], [-0.342, 0.084, 11.994]], "sites_fractional": [["P", 0.0331, 0.9581, 0.1294], ["O", 0.5038, 0.7936, 0.0311], ["O", 0.872, 0.2688, 0.8594], ["P", 0.3467, 0.1668, 0.0797], ["O", 0.3565, 0.8748, 0.6691], ["O", 0.2724, 0.4652, 0.0097], ["O", 0.8749, 0.1708, 0.6747], ["O", 0.7756, 0.1369, 0.2915], ["O", 0.5724, 0.8566, 0.7097], ["O", 0.4844, 0.0481, 0.6415], ["O", 0.388, 0.3583, 0.2977], ["O", 0.6113, 0.2492, 0.6501], ["O", 0.4838, 0.7636, 0.2364], ["O", 0.7277, 0.0251, 0.495], ["Ta", 0.2371, 0.0347, 0.3058], ["P", 0.9013, 0.5417, 0.1114], ["O", 0.3219, 0.8918, 0.286], ["O", 0.3224, 0.1971, 0.639], ["P", 0.5045, 0.3486, 0.3494], ["Ta", 0.342, 0.3401, 0.9269], ["O", 0.4955, 0.8628, 0.4282], ["P", 0.9335, 0.1774, 0.7939], ["P", 0.4091, 0.0798, 0.8755], ["O", 0.7693, 0.8568, 0.3699], ["O", 0.939, 0.7251, 0.2807], ["O", 0.1509, 0.089, 0.6239], ["O", 0.2326, 0.328, 0.8066], ["Ta", 0.8143, 0.2823, 0.0196], ["O", 0.688, 0.0361, 0.7213], ["O", 0.255, 0.5637, 0.489], ["O", 0.4657, 0.6819, 0.6323], ["O", 0.0606, 0.8295, 0.1253], ["P", 0.471, 0.698, 0.9471], ["P", 0.316, 0.5715, 0.0733], ["O", 0.4333, 0.2054, 0.8601], ["O", 0.9661, 0.0026, 0.0245], ["O", 0.4319, 0.2614, 0.0703], ["O", 0.6999, 0.2709, 0.1301], ["O", 0.9148, 0.0522, 0.8388], ["Ta", 0.7458, 0.4404, 0.4425], ["P", 0.5705, 0.9906, 0.726], ["O", 0.3644, 0.6963, 0.3781], ["P", 0.5559, 0.8351, 0.1521], ["P", 0.8467, 0.0109, 0.9444], ["Ta", 0.3046, 0.0389, 0.6164], ["O", 0.0602, 0.1944, 0.7872], ["O", 0.4619, 0.4343, 0.889], ["P", 0.7137, 0.2454, 0.2574], ["O", 0.7955, 0.9002, 0.9326], ["O", 0.8719, 0.448, 0.033], ["Ta", 0.733, 0.1569, 0.5929], ["Ta", 0.0679, 0.6709, 0.1899], ["P", 0.5414, 0.3597, 0.5918], ["P", 0.0129, 0.0091, 0.3456], ["O", 0.9363, 0.2353, 0.0986], ["O", 0.2047, 0.6351, 0.109], ["O", 0.4471, 0.4032, 0.6558], ["O", 0.8554, 0.8523, 0.5715], ["O", 0.7657, 0.3581, 0.303], ["O", 0.5828, 0.4511, 0.36], ["O", 0.6764, 0.7753, 0.1681], ["O", 0.2206, 0.577, 0.701], ["O", 0.6674, 0.3971, 0.9485], ["O", 0.1159, 0.9204, 0.351], ["O", 0.2426, 0.2181, 0.0082], ["O", 0.7603, 0.27, 0.4957], ["O", 0.0584, 0.5324, 0.5574], ["O", 0.1427, 0.0203, 0.1504], ["Ta", 0.7833, 0.7082, 0.2881], ["O", 0.1609, 0.6691, 0.3278], ["O", 0.949, 0.986, 0.2273], ["O", 0.0096, 0.5154, 0.1969], ["O", 0.9476, 0.6515, 0.059], ["O", 0.9297, 0.4211, 0.4217], ["O", 0.5243, 0.0068, 0.8499], ["O", 0.6184, 0.525, 0.7729], ["O", 0.3913, 0.0569, 0.0043], ["O", 0.7984, 0.5784, 0.1813], ["O", 0.5652, 0.6025, 0.9591], ["O", 0.0796, 0.1198, 0.3449], ["O", 0.3104, 0.0399, 0.8028], ["O", 0.2132, 0.7821, 0.5058], ["O", 0.7512, 0.6052, 0.398], ["P", 0.4219, 0.8109, 0.343], ["P", 0.2425, 0.6874, 0.4331], ["O", 0.4147, 0.5559, 0.1526], ["O", 0.0217, 0.3266, 0.6036], ["O", 0.2997, 0.0499, 0.4507], ["O", 0.4488, 0.7596, 0.8337], ["P", 0.1953, 0.5182, 0.5974], ["O", 0.7752, 0.1152, 0.9797], ["P", 0.5891, 0.479, 0.8798], ["P", 0.8138, 0.921, 0.4743], ["O", 0.5424, 0.9592, 0.1609], ["P", 0.4551, 0.7846, 0.6973], ["O", 0.5828, 0.2479, 0.2957], ["O", 0.3276, 0.1213, 0.1971], ["O", 0.8512, 0.4737, 0.5909], ["O", 0.5013, 0.2998, 0.4764], ["P", 0.9661, 0.4366, 0.544], ["O", 0.2214, 0.3878, 0.5882], ["O", 0.9255, 0.9964, 0.4331], ["O", 0.6364, 0.4414, 0.5618], ["Ta", 0.1709, 0.2566, 0.6748], ["O", 0.3492, 0.6575, 0.9702]]}, "run_times": ["r²SCAN and HSE06 on the channel's crystal in our DFT code (4 atoms): 11 s on 16 vCPUs (Intel Xeon).", "melt, quench and vibrations of the glass with PET-MAD, 6 runs (105 atoms): 1,469 to 3,062 s each on 4 vCPUs (AMD EPYC, Intel Xeon).", "r²SCAN relaxation of the glass in our DFT code, 6 runs (105 atoms): 200 to 850 s each on 16 vCPUs (AMD EPYC, Intel Xeon).", "levels of the glass in our DFT code, once with HSE06 and twice with dielectric-dependent PBE0, 6 runs (105 atoms): 244 to 574 s each on 16 vCPUs (AMD EPYC, Intel Xeon).", "melt and quench of the insulator on the channel with PET-MAD, 10 runs (282 atoms): 712 to 2,205 s each on 16 vCPUs (AMD EPYC, Intel Xeon).", "r²SCAN relaxation of the stack in our DFT code, 10 runs (372 atoms): 565 to 1,370 s each on 16 vCPUs (AMD EPYC, Intel Xeon)."]}